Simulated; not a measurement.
{"formula": "ZrGa2", "space_group": "I4_1/amd", "property": "electric field gradients and quadrupole couplings", "method": {"name": "r²SCAN", "program": "dft", "known_error": "In our tests on 74 crystals, 83 quadrupole couplings of various elements lay typically 10% from the measured ones, and within 25% four times in five, though small ones can be far off."}, "notes": ["The gradients are for atoms at rest. Vzz is the tensor's principal value of largest size. A coupling is the size of eQVzz/h, for the isotope's tabulated quadrupole moment Q (Stone, IAEA, INDC(NDS)-0833, 2021). A site's number counts its element's sites in the structure's order."], "caution": "Some of these results are doubtful; see the notes after them.", "structure": {"origin_choice": 2, "cell": {"a": 4.061, "c": 25.722}, "sites": [["Zr", "8e", 0, 0.25, 0.3003], ["Ga", "8e", 0, 0.25, 0.1245], ["Ga", "8e", 0, 0.25, 0.7863]], "relaxed_in": "r²SCAN", "starting_structure": "a calculated one from the Alexandria database"}, "values": {"sites": {"Zr": {"Vzz_1e21_V_per_m2": -1.84, "asymmetry": 0.63, "isotope": "91Zr", "quadrupole_coupling_size_MHz": 7.81, "highest_NQR_line_MHz": 2.2}, "Ga1": {"Vzz_1e21_V_per_m2": 11.0, "asymmetry": 0.29, "Vzz_axis": "at right angles to c", "isotope": "69Ga", "quadrupole_coupling_size_MHz": 45.4, "highest_NQR_line_MHz": 23.0}, "Ga2": {"Vzz_1e21_V_per_m2": 7.51, "asymmetry": 0.91, "Vzz_axis": "along c", "isotope": "69Ga", "quadrupole_coupling_size_MHz": 31.1, "highest_NQR_line_MHz": 17.5}}}, "ground_state": {"method": "r²SCAN", "program": "dft", "energy_above_hull_meV_per_atom": 30, "magnetic_order": "none"}, "notes_on_the_results": {"notes": ["By Löwdin's projections, Ga1's p orbital along the axis of Vzz holds 0.55 electrons, and the two across it 0.77 each on average; Ga2's p orbital along the axis of Vzz holds 0.64 electrons, and the two across it 0.81 each on average. These counts move charge from anions to cations, so they compare only between sites with like neighbours, and to about 0.03 electron. In our tests such counts followed large changes of a gradient, but not always those of about 10%.", "At Zr, a coarser mesh of k-points may change the gradient by up to a quarter, or by 0.04 × 10²¹ V/m² where it is small.", "Where the asymmetry is near 1, Vzz's sign and axis say little.", "The remaining notes are on the crystal's structure and ground state.", "The crystal lies 30 meV per atom above another structure of this formula, one from our own calculations in space group Imma."]}, "run_times": {"this_property": ["r²SCAN single point with electric field gradients (12 atoms, 1,024 k-points): 19 s on 16 vCPUs (Intel Xeon).", "r²SCAN single point with electric field gradients (12 atoms, 400 k-points): 25 s on 4 vCPUs (Intel Xeon).", "r²SCAN single point (12 atoms, 400 k-points): 35 s on 4 vCPUs (Intel Xeon).", "Together these used 9.1 vCPU-minutes."]}}